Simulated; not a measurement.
{"formula": "Hf3TiFe4", "space_group": "P4/mmm", "property": "electric field gradients and quadrupole couplings", "method": {"name": "r²SCAN", "program": "dft", "known_error": "In our tests on 74 crystals, none a known magnet or with a U, 83 quadrupole couplings lay typically 10% from the measured ones, but small ones can be far off, and in four salts with nearly degenerate d orbitals Fe's Mössbauer splittings were mostly 1.6 to 3 times too large."}, "notes": ["The gradients are for atoms at rest. Vzz is the tensor's principal value of largest size. A coupling is the size of eQVzz/h, for the isotope's tabulated quadrupole moment Q (Stone, IAEA, INDC(NDS)-0833, 2021). A site's number counts its element's sites in the structure's order.", "Spin–orbit coupling is left out, which can move the gradients at and beside Hf. In our tests it moved some heavy elements' by next to nothing, and Bi's in Bi₂Se₃ by over half.", "The gradients are those of the magnetic state, whose order, uneven filling of the orbitals or slight distortion can give a site a gradient or an asymmetry that the structure's symmetry forbids. Where it makes a site's atoms differ, the largest is given. An NQR line leaves out the hyperfine field of that order, which would split it.", "The remaining notes are on the crystal's structure and ground state.", "r²SCAN puts the magnetic metals Cr, Fe and Co too low in energy beside many of their compounds, so one that has been made can seem unstable, most of all where that element is among its competing phases.", "r²SCAN can give a metal moments that are too large, or that the real one lacks, and can choose the wrong order."], "values": {"sites": {"Hf1": {"Vzz_1e21_V_per_m2": -0.82, "asymmetry": 0.0, "isotope": "177Hf", "quadrupole_coupling_size_MHz": 66.9, "highest_NQR_line_MHz": 14.3}, "Hf2": {"Vzz_1e21_V_per_m2": -0.25, "asymmetry": 0.0, "isotope": "177Hf", "quadrupole_coupling_size_MHz": 20.3, "highest_NQR_line_MHz": 4.35}, "Ti": {"Vzz_1e21_V_per_m2": 0.53, "asymmetry": 0.0, "Vzz_axis": "along c", "isotope": "49Ti", "quadrupole_coupling_size_MHz": 3.19, "highest_NQR_line_MHz": 0.683}, "Fe1": {"Vzz_1e21_V_per_m2": 0.26, "asymmetry": 0.0}, "Fe2": {"Vzz_1e21_V_per_m2": -0.48, "asymmetry": 0.0}}}, "structure": {"cell": {"a": 3.095, "c": 12.302}, "sites": [["Hf", "1a", 0, 0, 0], ["Hf", "2g", 0, 0, 0.2557], ["Ti", "1b", 0, 0, 0.5], ["Fe", "2h", 0.5, 0.5, 0.127], ["Fe", "2h", 0.5, 0.5, 0.3831]], "relaxed_in": "r²SCAN", "starting_structure": "a calculated one from the Alexandria database"}, "ground_state": {"method": "r²SCAN", "program": "dft", "energy_above_hull_meV_per_atom": 72, "magnetic_order": "antiferromagnetic"}, "notes_on_the_results": {"notes": ["At Hf1, Hf2, Fe1 and Fe2, a coarser mesh of k-points may change the gradient by up to a quarter, or by 0.04 × 10²¹ V/m² where it is small."]}, "run_times": {"this_property": ["r²SCAN single point with electric field gradients, 2 runs (8 atoms, spin-polarised): 1.9 min (1,734 k-points) and 3.7 min (3,380 k-points) on 16 vCPUs (AMD EPYC)."]}}